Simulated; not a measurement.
{"formula": "Mn3Pd5Sn2", "space_group": "R-3m", "property": "electric field gradients and quadrupole couplings", "method": {"name": "r²SCAN", "program": "dft", "known_error": "In our tests on 74 crystals, none a known magnet or with a U, 83 quadrupole couplings lay typically 10% from the measured ones, but small ones can be far off, and in four salts with nearly degenerate d orbitals Fe's Mössbauer splittings were mostly 1.6 to 3 times too large."}, "notes": ["Spin–orbit coupling is left out, which can move the gradients at and beside Sn. In our tests it moved some heavy elements' by next to nothing, and Bi's in Bi₂Se₃ by over half.", "The gradients are those of the magnetic state, whose order, uneven filling of the orbitals or slight distortion can give a site a gradient or an asymmetry that the structure's symmetry forbids. An NQR line leaves out the hyperfine field of that order, which would split it.", "The remaining notes are on the crystal's structure and ground state.", "r²SCAN can give a metal moments that are too large, or that the real one lacks, and can choose the wrong order."], "caution": "Some of these results are doubtful; see the notes after them.", "values": {"sites": null}, "structure": {"cell": {"a": 4.493, "c": 55.123}, "sites": [["Mn", "3a", 0, 0, 0], ["Mn", "3b", 0, 0, 0.5], ["Mn", "6c", 0, 0, 0.0994], ["Mn", "6c", 0, 0, 0.3016], ["Pd", "6c", 0, 0, 0.049], ["Pd", "6c", 0, 0, 0.15], ["Pd", "6c", 0, 0, 0.2508], ["Pd", "6c", 0, 0, 0.3497], ["Pd", "6c", 0, 0, 0.4497], ["Sn", "6c", 0, 0, 0.2004], ["Sn", "6c", 0, 0, 0.3994]], "relaxed_in": "r²SCAN", "starting_structure": "a calculated one from the Materials Project"}, "ground_state": {"method": "r²SCAN", "program": "dft", "energy_above_hull_meV_per_atom": 17, "magnetic_order": "ferrimagnetic"}, "notes_on_the_results": {"notes": ["The gradients are for atoms at rest. Vzz is the tensor's principal value of largest size, in 10²¹ V/m², and η its asymmetry. C_Q is the size of eQVzz/h, for ⁵⁵Mn, which has spin 5/2 and Q = +330 mb (Stone, IAEA, INDC(NDS)-0833, 2021). A site's number counts its element's sites in the structure's order. None is given as a value, since a gradient at Mn didn't settle.", "At Mn1, Vzz = −0.27 along c (towards a neighbouring Pd) and η = 0, so ⁵⁵Mn has C_Q = 2.13 MHz and its highest NQR line at 0.640 MHz. A coarser mesh of k-points changes it by 21%.", "The gradient at Mn2 didn't settle, since its Vzz of about +0.16 changes by 0.06 on a coarser mesh of k-points.", "At Mn3, Vzz = +0.30 along c (towards a neighbouring Pd) and η = 0, so ⁵⁵Mn has C_Q = 2.38 MHz and its highest NQR line at 0.715 MHz.", "At Mn4, Vzz = −0.172 along c (towards a neighbouring Pd) and η = 0, so ⁵⁵Mn has C_Q = 1.37 MHz and its highest NQR line at 0.412 MHz. A coarser mesh of k-points changes it by 18%.", "By Löwdin's projections, Mn1's d orbitals hold 5.37 electrons, and dxy + dx²−y² − (dxz + dyz)/2 − dz² is −0.01, with z along the axis of Vzz; Mn3's d orbitals hold 5.45 electrons, and dxy + dx²−y² − (dxz + dyz)/2 − dz² is 0.00, with z along the axis of Vzz; Mn4's d orbitals hold 5.42 electrons, and dxy + dx²−y² − (dxz + dyz)/2 − dz² is 0.00, with z along the axis of Vzz. These counts move charge from anions to cations, so they compare only between sites with like neighbours, and to about 0.03 electron. A positive imbalance makes Vzz more positive, but uneven p orbitals, which aren't counted, often outweigh it.", "Vzz at other sites: Pd1 +0.20, Pd2 −0.10, Pd3 +0.41, Pd4 −0.06, Pd5 −0.15, Sn1 +1.08, Sn2 −0.45. Vzz at Pd2 is unsure, since it changes much with the k-points.", "At another element's site that isn't called unsure, a coarser mesh of k-points may change the gradient by up to a quarter, or by 0.04 × 10²¹ V/m² where it is small."]}, "run_times": {"this_property": ["r²SCAN single point with electric field gradients, 2 runs (20 atoms, spin-polarised): 85 s (361 k-points) and 2.7 min (675 k-points) on 16 vCPUs (Intel Xeon).", "r²SCAN single point (20 atoms, 361 k-points, spin-polarised): 78 s on 16 vCPUs (AMD EPYC).", "Together these used 86 vCPU-minutes."]}}